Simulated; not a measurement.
{"formula": "C11H10N4O", "space_group": "Aea2", "property": "spin–orbit splittings at the band edges", "method": {"name": "r²SCAN with spin–orbit coupling", "program": "dft", "known_error": "In our tests on 11 semiconductors with no atom heavier than tellurium, r²SCAN's split-off energies were typically 5% under the measured ones (in Carrier and Wei, arXiv:cond-mat/0403409), while its gaps are usually too narrow, and its spin splittings have had only one test against measurement (Sakano et al., arXiv:1205.3005)."}, "notes": ["The bands, and so the gap, were made self-consistent with spin–orbit coupling, with no atom moved.", "Coordinates of k are in the reciprocal axes of the conventional cell.", "The remaining notes are on the crystal's structure and ground state.", "In a crystal of molecules, the gap in r²SCAN+rVV10 was typically 35 to 45% narrower than by G₀W₀ in our tests."], "structure": {"cell": {"a": 13.409, "b": 6.921, "c": 9.9}, "sites": [["C", "4a", 0, 0, 0], ["C", "8b", 0.0918, 0.1953, 0.4733], ["C", "8b", 0.0946, 0.1409, 0.6098], ["C", "8b", 0.1318, 0.066, 0.3792], ["C", "8b", 0.1698, 0.3502, 0.06], ["C", "8b", 0.1723, 0.3937, 0.9231], ["H", "8b", 0.0694, 0.3995, 0.3257], ["H", "8b", 0.0649, 0.2356, 0.6865], ["H", "8b", 0.128, 0.0994, 0.2725], ["H", "8b", 0.1992, 0.214, 0.0971], ["H", "8b", 0.204, 0.292, 0.8518], ["O", "4a", 0, 0, 0.1239], ["N", "8b", 0.0508, 0.3662, 0.4239], ["N", "8b", 0.1311, 0.4711, 0.1511]], "relaxed_in": "r²SCAN+rVV10", "starting_structure": "a measured one from the Crystallography Open Database"}, "values": {"r²SCAN_gap_without_the_coupling_eV": 3.37, "r²SCAN_gap_with_the_coupling_eV": 3.37, "valence_top_at": "near k = (0, 0.28, 0)", "conduction_bottom_at": "near k = (0, 0.11, 0)", "valence_spin_splitting_meV": 0, "conduction_spin_splitting_meV": 0}, "ground_state": {"method": "r²SCAN+rVV10", "program": "dft", "energy_above_hull_meV_per_atom": 190, "magnetic_order": "none"}, "notes_on_the_results": {"notes": ["Without the coupling, neither edge is a threefold level that lies clear of the other bands, so no split-off energy is given.", "Spins at the valence edge: the band's two branches lie within 1 meV of each other. The edge is a valley away from the k-points at which time reversal makes them meet, so it has no linear coefficient.", "Spins at the conduction edge: the band's two branches lie within 1 meV of each other. The edge lies 0.101 Å⁻¹ from Γ, where time reversal makes them meet, and 4.0 meV lower than the band there. That is more than the splitting, so the edge has been moved by something else, and no linear coefficient describes it."]}, "run_times": {"this_property": ["r²SCAN single point (52 atoms, 24 k-points): 23 s on 4 vCPUs (AMD EPYC).", "r²SCAN single point (52 atoms, 108 k-points): 16 s on 16 vCPUs (AMD EPYC).", "r²SCAN single point with band energies, 3 runs (52 atoms, 24 k-points): from 14 s (bands at 27 k-points) to 25 s (bands at 67 k-points) on 16 vCPUs (AMD EPYC), summing to 54 s.", "r²SCAN+SOC single point with band energies (52 atoms, 24 k-points, with a search for the band edges over many further k-points): 87 s on 16 vCPUs (AMD EPYC).", "Together these used 43 vCPU-minutes."]}}